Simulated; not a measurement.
{"formula": "Y5NiZn4", "space_group": "P4/mmm", "property": "optical response and colour of a metal", "method": {"name": "r²SCAN", "program": "dft", "known_error": "In our tests on 21 metals, its reflectance near 633 nm missed the measured one by 4 percentage points in the median, but by 19 to 28 in copper, TiN and AuAl₂, and in an earlier test by 38 in VN."}, "notes": ["The spectrum is that of independent particles, without local fields or spin–orbit coupling. The free electrons' damping isn't calculated, but taken as 0.1 eV. The transitions between bands are smeared by 0.1 eV, and their lifetimes, which would smooth peaks and dips, are left out.", "A reflectance is a flat surface's at normal incidence, and the colour is that of its mirror reflection in daylight. They and ε are means over polarisations. The film is free-standing and has that mean ε, and the sunlight is AM1.5G. The sphere is far smaller than the wavelength, and a value for a range is a mean over photon energy. The dip is the lowest clear local minimum from 390 to 750 nm, and its place is only rough.", "The lowest plasmon is taken as the first energy at which ε₁ rises through zero with an ε₂ under 2, or under 5 if that zero is sharp. The strongest peak of energy loss can lie far higher. Over 8 eV ε₁ often grazes zero, so the plasmon can be many eV wide, and another zero could have counted. Its energy hasn't been tested against measurement."], "structure": {"cell": {"a": 3.515, "c": 17.71}, "sites": [["Y", "1a", 0, 0, 0], ["Y", "2g", 0, 0, 0.2041], ["Y", "2g", 0, 0, 0.4085], ["Ni", "1d", 0.5, 0.5, 0.5], ["Zn", "2h", 0.5, 0.5, 0.1024], ["Zn", "2h", 0.5, 0.5, 0.3047]], "relaxed_in": "r²SCAN", "starting_structure": "a calculated one from the Alexandria database"}, "values": {"unscreened_plasma_energy_of_free_electrons_eV": 3.78, "least_unscreened_plasma_energy_over_polarisations_eV": 3.24, "polarisation_of_plasmon_and_onset": "across c", "lowest_plasmon_eV": 12.75, "interband_onset_eV": null, "reflectance_percent": {"450 nm": 45, "550 nm": 46, "633 nm": 47, "650 nm": 47}, "permittivity_at_633_nm": {"ε1": 1.4, "ε2": 14}, "dip_in_reflectance": {"wavelength_nm": 420, "reflectance_percent": 44}, "interband_ε2": {"0.5 eV": 50, "0.75 eV": 30, "1 eV": 24, "1.25 eV": 14, "1.5 eV": 14, "2 eV": 14, "3 eV": 12, "5 eV": 5.6}, "colour_CIELAB": {"L*": 74, "a*": -1, "b*": 1, "C*": 1}, "sunlight_absorbed_by_an_opaque_piece_percent": 46, "daylight_through_a_10_nm_film_percent": 31, "width_of_hyperbolic_range_eV": 0.0, "absorption_of_a_small_sphere_in_water_um2_per_um3": {"400 to 700 nm": 17, "700 to 1350 nm": 8.3}, "mean_interband_ε2_from_800_to_2500_nm": 24}, "ground_state": {"method": "r²SCAN", "program": "dft", "energy_above_hull_meV_per_atom": 13, "magnetic_order": "none"}, "notes_on_the_results": {"notes": ["The free electrons' plasma energy is 3.78 eV (4.0 across c and 3.2 along c). The plasmon is given for light polarised across c, where the crystal conducts best. That polarisation's ε₁ first rises through zero at 1.40 eV, but with an ε₂ of 13 that is too damped to count as a plasmon. The lowest zero that is sharp, or has little loss, is the plasmon at 12.75 eV.", "For light polarised across c, the ε₂ of the transitions between bands is already over 1 at 0.3 eV, the lowest energy that is looked at, so no onset is given. A clear window, in which it stays under 1 just above the plasmon, is looked for only where the plasmon lies under 5 eV.", "At 633 nm, depending on the polarisation, it reflects 46% across c and 48% along c, a contrast of 2 points.", "The absorption of a small sphere of it in water has no strong, clear peak between 0.5 and 5 eV, but rises to 96 μm² per μm³ by 5 eV. The sphere's plasmon needs ε₁ near −3.5 and a small ε₂.", "From 1.40 eV to 1.53 eV, ε₁ is negative for one polarisation and positive for another, and that is the widest of several such stretches. But to count as hyperbolic it has to be larger in size than ε₂ in both, and no such range is 0.05 eV wide. Within that stretch it comes nearest at 1.49 eV, where ε is 1.6 + 14i across c and −1.5 + 14i along c."]}, "run_times": {"this_property": ["r²SCAN single point with independent-particle optics (10 atoms, 288 k-points, 157 bands, k·p interpolation between the k-points): 1.8 min on 4 vCPUs (AMD EPYC)."]}}